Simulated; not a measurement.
{"formula": "PdPS", "space_group": "Pbcn", "property": "shifts of the vibrations at Γ with pressure", "method": {"name": "harmonic modes at Γ, from force constants by displacements in r²SCAN+rVV10, in cells with 2% less and more volume, with the shape and atoms relaxed", "program": "The DFT code, with our own scripts for the modes and their slopes", "known_error": "In our tests on 14 insulators without moments, half of 62 measured slopes, all under 10 cm⁻¹ per GPa, were met within 0.4, and nine in ten within 1.1."}, "notes": ["A Grüneisen parameter is −d ln ν/d ln V, and a slope is that times the frequency over the bulk modulus, both at zero pressure and 0 K.", "Under 50 cm⁻¹ neither a Grüneisen parameter nor a slope counts as a value, since a small error in the forces can change them much.", "In our tests, two codes' Grüneisen parameters differed by up to 0.15 for lines above 170 cm⁻¹, and mostly by up to 0.4 for those from 90 to 150, and none under 90 was compared. For a line near 90 cm⁻¹ that pressure softens fast, they were −5.9 and −4.4.", "Polar modes are taken at their transverse frequencies."], "caution": "Some of these results are doubtful; see the notes after them.", "structure": {"cell": {"a": 13.397, "b": 5.686, "c": 5.705}, "sites": [["Pd", "8d", 0.1128, 0.2468, 0.1588], ["P", "8d", 0.0815, 0.1305, 0.7811], ["S", "8d", 0.1525, 0.364, 0.5455]], "relaxed_in": "r²SCAN+rVV10", "starting_structure": "a calculated one from the Materials Project"}, "values": {"highest_mode_slope_cm-1_per_GPa": 5.0, "highest_mode_gruneisen_parameter": 0.54, "least_gruneisen_parameter_of_modes_from_50_cm-1": -0.6, "modes": [{"frequency_cm-1": 18, "symmetry": "B3u", "allowed_in": "infrared", "gruneisen_parameter": null, "slope_cm-1_per_GPa": null, "kinetic_energy_and_motion": "Pd 64%, S 18%, P 18%"}, {"frequency_cm-1": 24, "symmetry": "Au", "allowed_in": "neither Raman nor infrared", "gruneisen_parameter": null, "slope_cm-1_per_GPa": null, "kinetic_energy_and_motion": "Pd 64%, P 18%, S 18%"}, {"frequency_cm-1": 49, "symmetry": "B1u", "allowed_in": "infrared", "gruneisen_parameter": null, "slope_cm-1_per_GPa": null, "kinetic_energy_and_motion": "Pd 77%"}, {"frequency_cm-1": 54, "symmetry": "B3g", "allowed_in": "Raman", "gruneisen_parameter": -0.6, "slope_cm-1_per_GPa": -0.7, "kinetic_energy_and_motion": "Pd 70%, S 18%"}, {"frequency_cm-1": 57, "symmetry": "B1g", "allowed_in": "Raman", "gruneisen_parameter": 0.0, "slope_cm-1_per_GPa": 0.0, "kinetic_energy_and_motion": "Pd 73%, S 16%"}, {"frequency_cm-1": 69, "symmetry": "Ag", "allowed_in": "Raman", "gruneisen_parameter": 0.0, "slope_cm-1_per_GPa": 0.0, "kinetic_energy_and_motion": "Pd 68%, S 19%"}, {"frequency_cm-1": 70, "symmetry": "B2g", "allowed_in": "Raman", "gruneisen_parameter": 0.4, "slope_cm-1_per_GPa": 0.5, "kinetic_energy_and_motion": "Pd 70%, S 18%"}, {"frequency_cm-1": 104, "symmetry": "Ag", "allowed_in": "Raman", "gruneisen_parameter": 0.5, "slope_cm-1_per_GPa": 1.0, "kinetic_energy_and_motion": "Pd 90%"}, {"frequency_cm-1": 105, "symmetry": "B2g", "allowed_in": "Raman", "gruneisen_parameter": 0.3, "slope_cm-1_per_GPa": 0.6, "kinetic_energy_and_motion": "Pd 87%"}, {"frequency_cm-1": 106, "symmetry": "B2u", "allowed_in": "infrared", "gruneisen_parameter": -0.6, "slope_cm-1_per_GPa": -1.3, "kinetic_energy_and_motion": "Pd 98%"}, {"frequency_cm-1": 106, "symmetry": "B3g", "allowed_in": "Raman", "gruneisen_parameter": -0.6, "slope_cm-1_per_GPa": -1.1, "kinetic_energy_and_motion": "Pd 92%"}, {"frequency_cm-1": 107, "symmetry": "Au", "allowed_in": "neither Raman nor infrared", "gruneisen_parameter": -0.4, "slope_cm-1_per_GPa": -0.9, "kinetic_energy_and_motion": "Pd 98%"}, {"frequency_cm-1": 109, "symmetry": "B1g", "allowed_in": "Raman", "gruneisen_parameter": -0.5, "slope_cm-1_per_GPa": -0.9, "kinetic_energy_and_motion": "Pd 90%"}, {"frequency_cm-1": 155, "symmetry": "B3u", "allowed_in": "infrared", "gruneisen_parameter": -0.3, "slope_cm-1_per_GPa": -1.0, "kinetic_energy_and_motion": "Pd 66%, S 25%"}, {"frequency_cm-1": 164, "symmetry": "B3g", "allowed_in": "Raman", "gruneisen_parameter": 0.2, "slope_cm-1_per_GPa": 0.7, "kinetic_energy_and_motion": "S 35%, P 34%, Pd 31%"}, {"frequency_cm-1": 165, "symmetry": "B1u", "allowed_in": "infrared", "gruneisen_parameter": 0.3, "slope_cm-1_per_GPa": 1.1, "kinetic_energy_and_motion": "Pd 68%, S 23%"}, {"frequency_cm-1": 166, "symmetry": "B1g", "allowed_in": "Raman", "gruneisen_parameter": 0.4, "slope_cm-1_per_GPa": 1.2, "kinetic_energy_and_motion": "Pd 38%, S 35%, P 26%"}, {"frequency_cm-1": 169, "symmetry": "B2g", "allowed_in": "Raman", "gruneisen_parameter": 0.2, "slope_cm-1_per_GPa": 0.6, "kinetic_energy_and_motion": "Pd 74%, S 20%"}, {"frequency_cm-1": 171, "symmetry": "Ag", "allowed_in": "Raman", "gruneisen_parameter": 0.24, "slope_cm-1_per_GPa": 0.8, "kinetic_energy_and_motion": "Pd 75%, S 18%"}, {"frequency_cm-1": 173, "symmetry": "Au", "allowed_in": "neither Raman nor infrared", "gruneisen_parameter": 0.4, "slope_cm-1_per_GPa": 1.3, "kinetic_energy_and_motion": "Pd 60%, S 38%"}, {"frequency_cm-1": 174, "symmetry": "B2u", "allowed_in": "infrared", "gruneisen_parameter": 0.52, "slope_cm-1_per_GPa": 1.7, "kinetic_energy_and_motion": "Pd 63%, S 35%"}, {"frequency_cm-1": 183, "symmetry": "B3g", "allowed_in": "Raman", "gruneisen_parameter": 0.16, "slope_cm-1_per_GPa": 0.6, "kinetic_energy_and_motion": "Pd 52%, P 27%, S 21%"}, {"frequency_cm-1": 184, "symmetry": "B1g", "allowed_in": "Raman", "gruneisen_parameter": 0.31, "slope_cm-1_per_GPa": 1.1, "kinetic_energy_and_motion": "Pd 45%, P 29%, S 26%"}, {"frequency_cm-1": 209, "symmetry": "B3u", "allowed_in": "infrared", "gruneisen_parameter": -0.08, "slope_cm-1_per_GPa": -0.3, "kinetic_energy_and_motion": "Pd 48%, P 30%, S 22%"}, {"frequency_cm-1": 211, "symmetry": "B2u", "allowed_in": "infrared", "gruneisen_parameter": 0.45, "slope_cm-1_per_GPa": 1.8, "kinetic_energy_and_motion": "S 67%, Pd 27%"}, {"frequency_cm-1": 212, "symmetry": "Au", "allowed_in": "neither Raman nor infrared", "gruneisen_parameter": 0.53, "slope_cm-1_per_GPa": 2.1, "kinetic_energy_and_motion": "S 64%, Pd 30%"}, {"frequency_cm-1": 212, "symmetry": "B1u", "allowed_in": "infrared", "gruneisen_parameter": 0.01, "slope_cm-1_per_GPa": 0.1, "kinetic_energy_and_motion": "P 56%, S 25%, Pd 19%"}, {"frequency_cm-1": 214, "symmetry": "B2g", "allowed_in": "Raman", "gruneisen_parameter": 0.29, "slope_cm-1_per_GPa": 1.2, "kinetic_energy_and_motion": "S 75%"}, {"frequency_cm-1": 221, "symmetry": "Ag", "allowed_in": "Raman", "gruneisen_parameter": 0.51, "slope_cm-1_per_GPa": 2.1, "kinetic_energy_and_motion": "S 79%"}, {"frequency_cm-1": 223, "symmetry": "B1g", "allowed_in": "Raman", "gruneisen_parameter": 0.36, "slope_cm-1_per_GPa": 1.6, "kinetic_energy_and_motion": "S 51%, P 44%"}, {"frequency_cm-1": 228, "symmetry": "B3g", "allowed_in": "Raman", "gruneisen_parameter": 0.56, "slope_cm-1_per_GPa": 2.5, "kinetic_energy_and_motion": "S 56%, P 37%"}, {"frequency_cm-1": 228, "symmetry": "B1u", "allowed_in": "infrared", "gruneisen_parameter": 0.47, "slope_cm-1_per_GPa": 2.0, "kinetic_energy_and_motion": "S 66%, Pd 26%"}, {"frequency_cm-1": 236, "symmetry": "B3u", "allowed_in": "infrared", "gruneisen_parameter": 0.78, "slope_cm-1_per_GPa": 3.5, "kinetic_energy_and_motion": "S 60%, P 27%"}, {"frequency_cm-1": 279, "symmetry": "Ag", "allowed_in": "Raman", "gruneisen_parameter": 0.33, "slope_cm-1_per_GPa": 1.8, "kinetic_energy_and_motion": "S 49%, Pd 26%, P 25%"}, {"frequency_cm-1": 286, "symmetry": "B2g", "allowed_in": "Raman", "gruneisen_parameter": 0.54, "slope_cm-1_per_GPa": 3.0, "kinetic_energy_and_motion": "S 50%, Pd 25%, P 25%"}, {"frequency_cm-1": 293, "symmetry": "Au", "allowed_in": "neither Raman nor infrared", "gruneisen_parameter": 0.26, "slope_cm-1_per_GPa": 1.5, "kinetic_energy_and_motion": "S 52%, P 29%, Pd 19%"}, {"frequency_cm-1": 295, "symmetry": "B2u", "allowed_in": "infrared", "gruneisen_parameter": 0.32, "slope_cm-1_per_GPa": 1.8, "kinetic_energy_and_motion": "S 51%, P 28%, Pd 21%"}, {"frequency_cm-1": 296, "symmetry": "B1g", "allowed_in": "Raman", "gruneisen_parameter": 0.42, "slope_cm-1_per_GPa": 2.4, "kinetic_energy_and_motion": "P 44%, S 36%, Pd 20%"}, {"frequency_cm-1": 297, "symmetry": "B3g", "allowed_in": "Raman", "gruneisen_parameter": 0.45, "slope_cm-1_per_GPa": 2.6, "kinetic_energy_and_motion": "P 47%, S 33%, Pd 20%"}, {"frequency_cm-1": 319, "symmetry": "B1u", "allowed_in": "infrared", "gruneisen_parameter": 0.27, "slope_cm-1_per_GPa": 1.7, "kinetic_energy_and_motion": "P 55%, S 24%, Pd 21%"}, {"frequency_cm-1": 322, "symmetry": "B3u", "allowed_in": "infrared", "gruneisen_parameter": 0.37, "slope_cm-1_per_GPa": 2.3, "kinetic_energy_and_motion": "P 56%, S 23%, Pd 21%"}, {"frequency_cm-1": 338, "symmetry": "B1u", "allowed_in": "infrared", "gruneisen_parameter": 0.55, "slope_cm-1_per_GPa": 3.6, "kinetic_energy_and_motion": "S 77%, Pd 22%"}, {"frequency_cm-1": 338, "symmetry": "Ag", "allowed_in": "Raman", "gruneisen_parameter": 0.51, "slope_cm-1_per_GPa": 3.3, "kinetic_energy_and_motion": "S 76%, Pd 22%"}, {"frequency_cm-1": 341, "symmetry": "B3u", "allowed_in": "infrared", "gruneisen_parameter": 0.69, "slope_cm-1_per_GPa": 4.5, "kinetic_energy_and_motion": "S 80%, Pd 19%"}, {"frequency_cm-1": 342, "symmetry": "B2g", "allowed_in": "Raman", "gruneisen_parameter": 0.65, "slope_cm-1_per_GPa": 4.3, "kinetic_energy_and_motion": "S 78%, Pd 21%"}, {"frequency_cm-1": 345, "symmetry": "B2u", "allowed_in": "infrared", "gruneisen_parameter": 0.65, "slope_cm-1_per_GPa": 4.3, "kinetic_energy_and_motion": "S 72%, Pd 23%"}, {"frequency_cm-1": 346, "symmetry": "Au", "allowed_in": "neither Raman nor infrared", "gruneisen_parameter": 0.69, "slope_cm-1_per_GPa": 4.6, "kinetic_energy_and_motion": "S 71%, Pd 24%"}, {"frequency_cm-1": 348, "symmetry": "B3g", "allowed_in": "Raman", "gruneisen_parameter": 0.61, "slope_cm-1_per_GPa": 4.1, "kinetic_energy_and_motion": "S 73%, Pd 23%"}, {"frequency_cm-1": 349, "symmetry": "B1g", "allowed_in": "Raman", "gruneisen_parameter": 0.66, "slope_cm-1_per_GPa": 4.4, "kinetic_energy_and_motion": "S 71%, Pd 23%"}, {"frequency_cm-1": 382, "symmetry": "B2g", "allowed_in": "Raman", "gruneisen_parameter": 0.41, "slope_cm-1_per_GPa": 3.0, "kinetic_energy_and_motion": "P 86%"}, {"frequency_cm-1": 383, "symmetry": "Ag", "allowed_in": "Raman", "gruneisen_parameter": 0.45, "slope_cm-1_per_GPa": 3.3, "kinetic_energy_and_motion": "P 85%"}, {"frequency_cm-1": 391, "symmetry": "B3u", "allowed_in": "infrared", "gruneisen_parameter": 0.31, "slope_cm-1_per_GPa": 2.3, "kinetic_energy_and_motion": "P 88%"}, {"frequency_cm-1": 391, "symmetry": "B1u", "allowed_in": "infrared", "gruneisen_parameter": 0.31, "slope_cm-1_per_GPa": 2.4, "kinetic_energy_and_motion": "P 87%"}, {"frequency_cm-1": 425, "symmetry": "B2u", "allowed_in": "infrared", "gruneisen_parameter": 0.55, "slope_cm-1_per_GPa": 4.5, "kinetic_energy_and_motion": "P 84%"}, {"frequency_cm-1": 426, "symmetry": "Au", "allowed_in": "neither Raman nor infrared", "gruneisen_parameter": 0.54, "slope_cm-1_per_GPa": 4.4, "kinetic_energy_and_motion": "P 85%"}, {"frequency_cm-1": 437, "symmetry": "B3g", "allowed_in": "Raman", "gruneisen_parameter": 0.24, "slope_cm-1_per_GPa": 2.0, "kinetic_energy_and_motion": "P 83%"}, {"frequency_cm-1": 438, "symmetry": "B1g", "allowed_in": "Raman", "gruneisen_parameter": 0.26, "slope_cm-1_per_GPa": 2.1, "kinetic_energy_and_motion": "P 83%"}, {"frequency_cm-1": 443, "symmetry": "B2g", "allowed_in": "Raman", "gruneisen_parameter": 0.54, "slope_cm-1_per_GPa": 4.6, "kinetic_energy_and_motion": "P 80%, S 18%"}, {"frequency_cm-1": 443, "symmetry": "Ag", "allowed_in": "Raman", "gruneisen_parameter": 0.56, "slope_cm-1_per_GPa": 4.8, "kinetic_energy_and_motion": "P 79%, S 19%"}, {"frequency_cm-1": 451, "symmetry": "B3u", "allowed_in": "infrared", "gruneisen_parameter": 0.4, "slope_cm-1_per_GPa": 3.5, "kinetic_energy_and_motion": "P 53%, S 47%; stretches P–S"}, {"frequency_cm-1": 452, "symmetry": "B1u", "allowed_in": "infrared", "gruneisen_parameter": 0.36, "slope_cm-1_per_GPa": 3.1, "kinetic_energy_and_motion": "P 53%, S 47%; stretches P–S"}, {"frequency_cm-1": 464, "symmetry": "Au", "allowed_in": "neither Raman nor infrared", "gruneisen_parameter": 0.38, "slope_cm-1_per_GPa": 3.3, "kinetic_energy_and_motion": "P 86%"}, {"frequency_cm-1": 469, "symmetry": "B2u", "allowed_in": "infrared", "gruneisen_parameter": 0.45, "slope_cm-1_per_GPa": 4.0, "kinetic_energy_and_motion": "P 90%"}, {"frequency_cm-1": 478, "symmetry": "B1g", "allowed_in": "Raman", "gruneisen_parameter": 0.36, "slope_cm-1_per_GPa": 3.3, "kinetic_energy_and_motion": "P 55%, S 45%; stretches P–S"}, {"frequency_cm-1": 479, "symmetry": "Ag", "allowed_in": "Raman", "gruneisen_parameter": 0.61, "slope_cm-1_per_GPa": 5.6, "kinetic_energy_and_motion": "P 78%, S 21%; stretches P–S and P–P"}, {"frequency_cm-1": 481, "symmetry": "B3g", "allowed_in": "Raman", "gruneisen_parameter": 0.4, "slope_cm-1_per_GPa": 3.7, "kinetic_energy_and_motion": "P 54%, S 45%; stretches P–S"}, {"frequency_cm-1": 482, "symmetry": "B2g", "allowed_in": "Raman", "gruneisen_parameter": 0.67, "slope_cm-1_per_GPa": 6.2, "kinetic_energy_and_motion": "P 78%, S 22%; stretches P–S and P–P"}, {"frequency_cm-1": 482, "symmetry": "B2u", "allowed_in": "infrared", "gruneisen_parameter": 0.51, "slope_cm-1_per_GPa": 4.7, "kinetic_energy_and_motion": "P 66%, S 34%; stretches P–S"}, {"frequency_cm-1": 482, "symmetry": "Au", "allowed_in": "neither Raman nor infrared", "gruneisen_parameter": 0.54, "slope_cm-1_per_GPa": 5.0, "kinetic_energy_and_motion": "P 69%, S 31%; stretches P–S"}], "bulk_modulus_GPa": 52, "percent_change_of_axes_for_1_percent_of_volume": {"a": 0.85, "b": 0.07, "c": 0.08}}, "ground_state": {"method": "r²SCAN+rVV10", "program": "dft", "energy_above_hull_meV_per_atom": 0, "magnetic_order": "none"}, "notes_on_the_results": {"notes": ["The lowest frequency is too near zero to tell whether the crystal would distort, since for such a vibration a real one under 20 cm⁻¹ can't be told from an imaginary one.", "A separate calculation of its harmonic spectrum, by frozen waves, found no imaginary mode at its own wavevectors.", "The remaining notes are on the crystal's structure and ground state.", "Learned potentials relaxed some other structures of this formula and put them higher, and DFT didn't calculate them, so one may still be lower.", "At its size, the gap in r²SCAN+rVV10 is typically 20 to 40% too narrow, by our tests, and can be under half the real one."]}, "run_times": {"this_property": ["r²SCAN+rVV10 relaxation in a fixed cell, 6 runs (24 atoms, 100 k-points): from 15 s (1 step) to 31 s (5 steps) on 16 vCPUs (AMD EPYC), summing to 2.4 min.", "r²SCAN+rVV10 finite-difference Γ-point phonons with their ground state (24 atoms, 60 k-points): 8.4 min on 16 vCPUs (Intel Xeon).", "r²SCAN+rVV10 finite-difference Γ-point phonons with their ground state, 3 runs (24 atoms, 210 k-points): 7.6 to 27 min each on 16 vCPUs, summing to 60 min.", "Together these used 19 vCPU-hours."]}}